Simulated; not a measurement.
{"formula": "Nb4N5", "space_group": "I4/m", "property": "dilute substitutional solute", "of": {"solute": "P"}, "method": {"name": "r²SCAN supercell, relaxed in a fixed cell and corrected for its strain", "program": "dft", "known_error": "In pure non-magnetic metals, plain r²SCAN missed 22 measured heats of solution by 0.13 eV on average and up to 0.5, 32 changes of volume by 0.6 Å³ and up to 3.8, with transition metals' the worst, and 18 bindings with a vacancy by 0.07 eV and up to 0.2, and all three heats at saturation were 0.3 to 0.7 eV too high; no compound was checked."}, "notes": ["One atom of P took the place of one of Nb or N in a supercell of 72 atoms that repeats every 9.7 Å, and the atoms were relaxed in the fixed cell. Each of three unlike sites was calculated.", "An element's sites are numbered in the order in which the structure lists them."], "caution": "Some of these results are doubtful; see the notes after them.", "values": {"replaces": "Nb", "heat_of_solution_from_its_element_eV": 2.05, "chemical_potential_of_the_replaced_atom_for_that_heat_from_its_element_eV": -2.73, "heat_of_solution_at_saturation_eV": 3.03, "change_of_volume_Å3_per_solute_atom": 0.0}, "structure": {"cell": {"a": 6.879, "c": 4.28}, "sites": [["Nb", "8h", 0.1051, 0.2837, 0], ["N", "2a", 0, 0, 0], ["N", "8h", 0.1921, 0.5927, 0]], "relaxed_in": "r²SCAN", "starting_structure": "a measured one from the Crystallography Open Database"}, "ground_state": {"method": "r²SCAN", "program": "dft", "energy_above_hull_meV_per_atom": 26, "magnetic_order": "none"}, "notes_on_the_results": {"notes": ["Its heat of solution on Nb is 2.05 eV, counted from black P (space group Cmce; measured enthalpies usually start from red P or else from white P, which lies higher). By these energies the host lies above a mixture of other phases, and so can't grow in equilibrium. The conditions that those would set stand in for its growth, with a chemical potential, counted from the element at 0 K, of −2.73 eV for Nb. Those conditions are richer in its gas than 1 bar at 1000 K, so that limit isn't kept here. The heat would be 3.01 eV on N2 and 3.23 eV on N1. At saturation the heat on Nb is 3.03 eV, with chemical potentials, counted from the elements at 0 K, of −0.99 eV for P and −2.73 eV for Nb, in equilibrium with solid Nb₅N₆ from the Materials Project, solid Nb₃N₅ from the Materials Project and solid P₃N₅ from the Materials Project. The higher the heat at saturation, the less dissolves. The host lies 26 meV per atom above its competing phases of other formulas, and is taken as level with them for the chemical potentials, which is a convention: setting them by the host and some of those phases could move a heat by many times that much.", "With the P on Nb, relaxing moves the nearest atoms: 6 N by between 0.25 Å inwards and 0.07 Å outwards. The P ends 0.41 Å off the site, and as nearest neighbours has 6 N at 1.72 to 2.49 Å. By the cell's stress and the host's bulk modulus, each atom of P would hardly change the crystal's volume, by 0.0 Å³. This state has no moments, and no run started with one on the solute.", "On N2 the P would change the volume by +9.1 Å³, and has 5 Nb at 2.33 to 2.60 Å. On N1 it would change the volume by +10.5 Å³, and has 4 Nb at 2.30 Å.", "No site between the atoms was calculated. Each cell was relaxed again after the P had been pushed 0.3 Å off its place, so that no symmetry could hold it. That lowered the cell's energy by 0.14 eV for the lone P on Nb, and the results above are for that form. A lower form may still have been missed. Zero-point motion and the entropy of vibrations are left out."]}, "run_times": {"this_property": ["Choice of a supercell: 3 s on 16 vCPUs (AMD EPYC).", "r²SCAN single point (9 atoms, 1,600 k-points): 28 s on 16 vCPUs (Intel Xeon).", "r²SCAN single point, 10 runs: from 23 s (72 atoms, 3×3×3 k-mesh, spin-polarised) to 4.1 min (72 atoms, 200 k-points) on 16 vCPUs (AMD EPYC), summing to 15 min.", "r²SCAN relaxation in a fixed cell, 10 runs (72 atoms, 3×3×3 k-mesh): from 20 s (5 steps) to 86 s (7 steps) on 16 vCPUs (AMD EPYC), summing to 9.9 min.", "Together these used 6.7 vCPU-hours.", "Its runs, timed or not, include those on the perfect crystal, but not any shared ones behind its elements' energies and its competing phases."]}}